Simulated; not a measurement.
{"material": "amorphous Si₅₇B₄₃ at 2.171 g/cm³", "nominal_atomic_percent": {"B": 43.0, "Si": 57.0}, "how_its_cells_were_made": "Learned potentials (NEPs) cooled 6 melts of about 100 atoms (starting temperature 2200 to 2500 K) at 5.1 to 20 K/ps, at the stated density. Of several coolings of each, the amorphous one of lowest energy was annealed by the learned potential PET-MAD. The amorphous ones were 6 from NEP89. VASP, in r²SCAN+rVV10 without spin, then relaxed each glass's atoms at 0 K. Springs hindered gas molecules from forming while it was hot. The density is an input. So fast a quench leaves far more dangling bonds than a real film has, and the composition may really crystallise or unmix.", "cell": "Number 1 of 6. One cell's values scatter about the glass's.", "atoms_in_the_cell": {"B": 42, "Si": 56}, "structure": {"method": "A learned potential's quench, last relaxed in r²SCAN+rVV10 by our DFT code.", "cubic_cell_side_angstrom": 11.574, "positions_angstrom": {"B": [[2.6, 8.87, 0.81], [4.13, 2.01, 10.12], [2.74, 0.83, 10.61], [1.19, 0.58, 0.03], [6.39, 8.94, 10.24], [2.99, 4.53, 2.76], [3.58, 3.64, 9.74], [1.4, 6.46, 0.52], [1.82, 3.73, 10.06], [4.18, 10.27, 6.51], [6.49, 10.73, 4.31], [4.34, 3.31, 11.4], [5.13, 10.6, 5.17], [8.94, 8.25, 10.31], [9.2, 7.26, 8.9], [4.56, 10.94, 8.09], [1.44, 2.13, 10.75], [2.69, 2.19, 1.22], [4.05, 1.39, 0.18], [1.66, 8.41, 9.44], [1.47, 6.79, 10.15], [6.45, 10.73, 10.11], [6.01, 8.15, 8.63], [3.37, 0.14, 7.05], [3.09, 7.42, 9.82], [2.87, 6.26, 11.19], [3.1, 3.79, 1.21], [5.55, 9.56, 3.56], [2.73, 0.5, 0.94], [3.75, 7.84, 11.43], [5.71, 9.8, 8.85], [6.36, 11.26, 8.35], [3.06, 4.54, 11.17], [5.32, 10.02, 1.77], [2.88, 9.05, 10.54], [3.64, 11.49, 5.35], [2.48, 2.28, 9.38], [1.72, 3.44, 0.24], [1.32, 1.18, 1.72], [2.89, 7.16, 1.19], [6.73, 10.54, 2.69], [1.33, 7.89, 1.39]], "Si": [[3.28, 10.37, 1.96], [10.92, 4.2, 3.11], [9.6, 7.17, 0.31], [7.12, 11.08, 6.35], [0.17, 4.86, 7.03], [7.56, 3.78, 6.03], [6.17, 4.0, 0.31], [0.81, 8.69, 11.2], [7.27, 1.93, 1.02], [10.21, 8.21, 7.4], [6.76, 4.72, 9.73], [0.47, 0.31, 3.3], [3.44, 10.73, 9.73], [4.68, 1.65, 4.81], [10.53, 10.34, 2.18], [9.62, 3.61, 7.32], [1.56, 8.77, 5.76], [7.32, 7.03, 9.73], [11.44, 2.26, 4.52], [9.9, 0.09, 10.03], [11.13, 8.02, 2.17], [11.35, 0.16, 8.01], [6.76, 1.14, 3.33], [1.1, 4.78, 1.66], [5.28, 1.32, 8.54], [6.91, 6.16, 5.48], [8.57, 9.15, 5.93], [8.28, 9.94, 1.6], [5.02, 7.63, 4.41], [2.21, 10.58, 4.17], [11.37, 10.73, 11.56], [6.02, 6.16, 1.44], [5.71, 0.14, 0.32], [8.26, 10.1, 10.78], [5.59, 8.4, 0.44], [10.01, 5.68, 10.01], [4.0, 6.31, 2.7], [1.89, 1.37, 7.69], [7.5, 7.56, 7.35], [10.57, 6.44, 3.84], [0.03, 2.33, 0.67], [5.48, 2.97, 6.84], [7.9, 7.52, 1.97], [1.5, 3.1, 6.07], [3.75, 8.27, 6.33], [4.33, 7.05, 8.27], [8.87, 3.7, 9.57], [4.72, 4.65, 8.38], [0.61, 9.41, 7.89], [3.01, 3.29, 4.31], [9.34, 2.06, 11.25], [10.12, 1.5, 6.32], [11.53, 6.93, 5.88], [8.45, 7.39, 4.25], [8.01, 1.51, 5.29], [0.62, 5.18, 9.32]]}}, "density": {"method": "It's an input.", "g_per_cm3": 2.17}, "pressure": {"method": "The static pressure at that density, in r²SCAN+rVV10 by our DFT code.", "known_error": "It was within 1.5 GPa of VASP's in 19 films. It depends on the quench, and isn't a prediction of a deposited film's stress.", "gpa": -3.4}, "thermal_conductivity": {"method": "Calculated by the harmonic theory of Allen and Feldman, in r²SCAN+rVV10 without spin, by our plane-wave PAW DFT code. That relaxed the cell's atoms again at its volume, to 0.003 eV/Å, and found its force constants by perturbation theory, at 500 eV and the k-point (¼, ¼, ¼). They were interpolated to 4×4×4 wavevectors. The long-ranged forces of the Born charges are left out in this cell, where the filled and empty levels at that k-point, which may be a defect's, lie within 0.5 eV, and the levels there are smeared by 0.05 eV. A mode's diffusivity sums its couplings to the others by the heat flux, and we gave that sum's delta function a Gaussian's standard deviation of 1.3 meV, which is four spacings of the lower half of the modes. The modes have Bose–Einstein statistics, and the structure is frozen at every temperature. Anharmonicity, the long free paths of sound waves, any electrons' heat and a film's interfaces are left out.", "known_error": "It failed its check, and can read far too low. For 17 films of silicon nitride, silicon and carbon at room temperature, it gave a median 0.7 of the measured value, and 0.4 to 1.0 for eight in ten. It told them apart no better than one constant does. Hydrogenated silicon came out at a third of the measured value, and a bulk diamond-like carbon at under a tenth. Three carbon films read 0.8 to 1.5 at room temperature, and 0.4 to 0.9 at 100 K.", "cautions": ["Some of these results are doubtful; see the notes after them."], "at_300_k_w_per_m_k": 0.688, "along_x_y_and_z_at_300_k_w_per_m_k": [0.608, 0.749, 0.706], "by_temperature_w_per_m_k": {"100 K": 0.378, "150 K": 0.519, "200 K": 0.603, "250 K": 0.655, "300 K": 0.688, "400 K": 0.725, "500 K": 0.744, "600 K": 0.755}, "notes_on_the_results": {"cautions": ["In this cell, halving or doubling the Gaussian changes the value at 100 K by 13%."]}}, "run_times": ["r²SCAN+rVV10 relaxation, perturbation theory and Allen–Feldman sums in our DFT code (98 atoms): 515 s on 16 vCPUs (AMD EPYC)."]}